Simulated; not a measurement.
{"formula": "CdAlCl4", "space_group": "P-1", "property": "dielectric response", "method": {"name": "r²SCAN perturbation theory for the field, and r²SCAN+rVV10 finite displacements for the vibrations, at 0 K", "program": "dft", "known_error": "In our tests against measurements, in r²SCAN, electronic permittivities of main-group and closed-shell compounds were typically 4% too high (65 crystals), and static ones under 20 were 4% off (85, mostly measured at room temperature)."}, "notes": ["The indices and the reflectance, at normal incidence, hold well below the gap and above the vibrations, and the polarisability is by Clausius and Mossotti's relation. A single permittivity is a mean over directions, and the single index and the reflectance follow from the mean electronic permittivity. The principal indices are listed lowest first, and the birefringence is their spread.", "Tensors have x along a and y in the plane of a and b, and a Born tensor is that of the atom at its site's listed position, with a row for each direction of the field. An element's sites are numbered in the structure's order.", "The listed frequencies are harmonic, at Γ and transverse, with each degenerate set given once. Stability away from Γ wasn't calculated.", "The remaining notes are on the crystal's structure and ground state.", "The gap of a halide in r²SCAN+rVV10 is typically 25 to 35% too narrow, by our tests."], "structure": {"cell": {"a": 6.383, "b": 6.413, "c": 9.267, "alpha": 76.61, "beta": 83.77, "gamma": 60.19}, "sites": [["Cd", "2i", 0.0101, 0.0444, 0.356], ["Al", "2i", 0.3345, 0.4158, 0.2578], ["Cl", "2i", 0.028, 0.7682, 0.1715], ["Cl", "2i", 0.3171, 0.1411, 0.1688], ["Cl", "2i", 0.3334, 0.3343, 0.4923], ["Cl", "2i", 0.3417, 0.5701, 0.8249]], "relaxed_in": "r²SCAN+rVV10", "starting_structure": "a calculated one from the Materials Project"}, "values": {"static_permittivity": 5.54, "electronic_permittivity": 3.03, "ionic_permittivity": 2.5, "refractive_index": 1.74, "principal_refractive_indices": [1.725, 1.729, 1.772], "birefringence": 0.048, "reflectance_below_the_gap": 0.073, "electronic_polarisability_Å3_per_formula_unit": 15.4, "static_permittivity_tensor": [[6.11, 0.04, -0.01], [0.04, 6.09, -0.03], [-0.01, -0.03, 4.42]], "electronic_permittivity_tensor": [[2.98, 0.01, -0.02], [0.01, 2.98, 0], [-0.02, 0, 3.14]], "born_charges_e": [{"site": "Cd", "mean": 1.57, "tensor": [[1.56, -0.1, -0.01], [0.13, 1.56, 0], [0.02, -0.02, 1.6]]}, {"site": "Al", "mean": 2.4, "tensor": [[2.61, 0.3, 0], [-0.29, 2.61, -0.03], [-0.05, 0, 1.99]]}, {"site": "Cl1", "mean": -1.02, "tensor": [[-0.62, 0.05, -0.2], [0.15, -1.62, -0.11], [-0.23, -0.25, -0.82]]}, {"site": "Cl2", "mean": -1.02, "tensor": [[-1.28, -0.55, 0.2], [-0.44, -0.97, -0.11], [0.32, -0.07, -0.82]]}, {"site": "Cl3", "mean": -0.89, "tensor": [[-0.81, -0.01, -0.01], [0.01, -0.8, 0.02], [0.02, 0.01, -1.05]]}, {"site": "Cl4", "mean": -1.04, "tensor": [[-1.45, 0.31, 0.02], [0.44, -0.78, 0.24], [-0.07, 0.33, -0.89]]}], "infrared_active_frequencies_cm-1": [55, 59, 61, 89, 91, 113, 151, 153, 187, 188, 202, 343, 462, 463, 518], "permittivity_that_each_adds": [0.37, 0.5, 0.27, 0.15, 0.15, 0.02, 0.06, 0.08, 0.17, 0.18, 0.19, 0.0, 0.15, 0.15, 0.07], "other_optical_frequencies_cm-1": [24, 25, 70, 74, 81, 98, 98, 102, 156, 158, 175, 187, 190, 242, 344, 462, 463, 533], "highest_polar_longitudinal_frequency_cm-1": 536}, "ground_state": {"method": "r²SCAN+rVV10", "program": "dft", "energy_above_hull_meV_per_atom": 12, "magnetic_order": "none"}, "notes_on_the_results": {"notes": ["Light that passes straight through the layers has indices of 1.725 and 1.729, which differ by 0.004.", "For a field straight across the layers the static permittivity is 4.42. Of the 2.50 that the ions add to the mean permittivity, 0.50 comes from the vibration at 59 cm⁻¹ (kinetic energy 64% Cl and 34% Cd), 0.37 from that at 55 cm⁻¹ (68% Cl and 29% Cd) and 0.27 from that at 61 cm⁻¹ (59% Cl and 36% Cd). The polar vibrations' mean frequency, weighted by what each adds and taken over inverse squares, is 79 cm⁻¹.", "The lowest optical vibration's kinetic energy is 72% Cd and 23% Cl, and the highest one's 67% Al and 33% Cl.", "The structure's symmetry forbids piezoelectricity."]}, "run_times": {"this_property": ["r²SCAN+rVV10 finite-difference Γ-point phonons with their ground state (12 atoms, 32 k-points): 1.8 min on 16 vCPUs (Intel Xeon).", "r²SCAN DFPT permittivity and Born charges with their ground state (12 atoms, 32 k-points, further k-points of its own for the field's response): 12 s on 16 vCPUs (AMD EPYC).", "Together these used 31 vCPU-minutes."]}}